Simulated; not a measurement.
{"series": "The cleavage of A7 crystals on (0 1 -1 2)", "what_changes": "the crystal", "about": "These values are gathered from the members' own records, and the series may have further members that aren't given here. A pair of members is compared in the methods that have both. The methods disagree on it if two put it in opposite orders, each by more than any stated margin, and it's otherwise too close to tell if one is within that margin. Signs are counted likewise. A percentage is null where the mean size is within the margin. Agreement between methods doesn't show that they're right.", "quantities": [{"quantity": "the lowest relaxed work of separation, in J/m²", "methods_and_checks": ["The work of separation is the energy to part the crystal at a cut, per unit area, and so is the sum of the two new faces' energies. The rigid one moves the two sides apart with no atom relaxed, and the traction is its slope with the opening. r²SCAN relaxed a member in VASP 6.6.1 (a patched build), and any other functional is a single point on its structures, strained to its own lattice but for HSE06 and r²SCAN+rVV10. The main method missed its check against published measurements, most of them taken from abstracts or at second hand: Griffith's toughness was off by 64% (1.3 MPa√m) at the median of 12 measured planes of metallic crystals, and too low in 9, as plastic flow adds to the real one, and the order was right in 60% of the pairs whose measurements differ by over 30%. The plane of lowest toughness was one that is seen to cleave most readily in 36 of 47 crystals."], "members": [{"member": "Sb", "note": "The clean slab's relaxation reaches its held middle, whose bonds changed by up to 6.6% and whose forces reach 0.5 eV/Å. So a thicker slab may give a lower work. ", "r2SCAN": 0.599, "PBEsol": 0.72, "RPBE": 0.345, "r2SCAN+rVV10": 0.855}, {"member": "Bi", "note": "The clean slab's relaxation reaches its held middle, whose bonds changed by up to 6.9% and whose forces reach 0.4 eV/Å. So a thicker slab may give a lower work. ", "r2SCAN": 0.582, "PBEsol": 0.668, "RPBE": 0.337, "r2SCAN+rVV10": 0.801}], "agreement": {"margin": 0.03, "all methods": {"on_each_member's_sign": {"agree": 2, "disagree": 0}, "on_each_pair's_order": {"agree": 0, "disagree": 0, "too_close_to_tell": 1}}, "PBEsol against r2SCAN": {"on_each_member's_sign": {"agree": 2, "disagree": 0}, "on_each_pair's_order": {"agree": 0, "disagree": 0, "too_close_to_tell": 1}, "mean_difference": 0.104, "mean_absolute_difference_as_percent_of_the_mean_size": 17.5, "mean_absolute_difference_in_changes_between_members_as_percent_of_their_mean_size": null}, "RPBE against r2SCAN": {"on_each_member's_sign": {"agree": 2, "disagree": 0}, "on_each_pair's_order": {"agree": 0, "disagree": 0, "too_close_to_tell": 1}, "mean_difference": -0.249, "mean_absolute_difference_as_percent_of_the_mean_size": 42.3, "mean_absolute_difference_in_changes_between_members_as_percent_of_their_mean_size": null}, "r2SCAN+rVV10 against r2SCAN": {"on_each_member's_sign": {"agree": 2, "disagree": 0}, "on_each_pair's_order": {"agree": 0, "disagree": 0, "too_close_to_tell": 1}, "mean_difference": 0.238, "mean_absolute_difference_as_percent_of_the_mean_size": 40.2, "mean_absolute_difference_in_changes_between_members_as_percent_of_their_mean_size": null}}}, {"quantity": "the rigid work of separation, in J/m²", "methods_and_checks": ["The work of separation is the energy to part the crystal at a cut, per unit area, and so is the sum of the two new faces' energies. The rigid one moves the two sides apart with no atom relaxed, and the traction is its slope with the opening. r²SCAN relaxed a member in VASP 6.6.1 (a patched build), and any other functional is a single point on its structures, strained to its own lattice but for HSE06 and r²SCAN+rVV10. The main method missed its check against published measurements, most of them taken from abstracts or at second hand: Griffith's toughness was off by 64% (1.3 MPa√m) at the median of 12 measured planes of metallic crystals, and too low in 9, as plastic flow adds to the real one, and the order was right in 60% of the pairs whose measurements differ by over 30%. The plane of lowest toughness was one that is seen to cleave most readily in 36 of 47 crystals."], "members": [{"member": "Sb", "note": "The clean slab's relaxation reaches its held middle, whose bonds changed by up to 6.6% and whose forces reach 0.5 eV/Å. So a thicker slab may give a lower work. ", "r2SCAN": 0.955, "PBEsol": 0.968, "RPBE": 0.692, "r2SCAN+rVV10": 1.23}, {"member": "Bi", "note": "The clean slab's relaxation reaches its held middle, whose bonds changed by up to 6.9% and whose forces reach 0.4 eV/Å. So a thicker slab may give a lower work. ", "r2SCAN": 0.935, "PBEsol": 0.908, "RPBE": 0.667, "r2SCAN+rVV10": 1.185}], "agreement": {"margin": 0.03, "all methods": {"on_each_member's_sign": {"agree": 2, "disagree": 0}, "on_each_pair's_order": {"agree": 0, "disagree": 0, "too_close_to_tell": 1}}, "PBEsol against r2SCAN": {"on_each_member's_sign": {"agree": 2, "disagree": 0}, "on_each_pair's_order": {"agree": 0, "disagree": 0, "too_close_to_tell": 1}, "mean_difference": -0.007, "mean_absolute_difference_as_percent_of_the_mean_size": 2.1, "mean_absolute_difference_in_changes_between_members_as_percent_of_their_mean_size": null}, "RPBE against r2SCAN": {"on_each_member's_sign": {"agree": 2, "disagree": 0}, "on_each_pair's_order": {"agree": 0, "disagree": 0, "too_close_to_tell": 1}, "mean_difference": -0.266, "mean_absolute_difference_as_percent_of_the_mean_size": 28.1, "mean_absolute_difference_in_changes_between_members_as_percent_of_their_mean_size": null}, "r2SCAN+rVV10 against r2SCAN": {"on_each_member's_sign": {"agree": 2, "disagree": 0}, "on_each_pair's_order": {"agree": 0, "disagree": 0, "too_close_to_tell": 1}, "mean_difference": 0.263, "mean_absolute_difference_as_percent_of_the_mean_size": 27.8, "mean_absolute_difference_in_changes_between_members_as_percent_of_their_mean_size": null}}}, {"quantity": "the peak of the rigid traction, in GPa", "methods_and_checks": ["The work of separation is the energy to part the crystal at a cut, per unit area, and so is the sum of the two new faces' energies. The rigid one moves the two sides apart with no atom relaxed, and the traction is its slope with the opening. r²SCAN relaxed a member in VASP 6.6.1 (a patched build), and any other functional is a single point on its structures, strained to its own lattice but for HSE06 and r²SCAN+rVV10. The main method missed its check against published measurements, most of them taken from abstracts or at second hand: Griffith's toughness was off by 64% (1.3 MPa√m) at the median of 12 measured planes of metallic crystals, and too low in 9, as plastic flow adds to the real one, and the order was right in 60% of the pairs whose measurements differ by over 30%. The plane of lowest toughness was one that is seen to cleave most readily in 36 of 47 crystals."], "members": [{"member": "Sb", "note": "The clean slab's relaxation reaches its held middle, whose bonds changed by up to 6.6% and whose forces reach 0.5 eV/Å. So a thicker slab may give a lower work. ", "r2SCAN": 7.06, "PBEsol": 7.42, "RPBE": 5.79, "r2SCAN+rVV10": 7.84}, {"member": "Bi", "note": "The clean slab's relaxation reaches its held middle, whose bonds changed by up to 6.9% and whose forces reach 0.4 eV/Å. So a thicker slab may give a lower work. ", "r2SCAN": 6.62, "PBEsol": 6.71, "RPBE": 5.12, "r2SCAN+rVV10": 7.35}], "agreement": {"margin": 0.3, "all methods": {"on_each_member's_sign": {"agree": 2, "disagree": 0}, "on_each_pair's_order": {"agree": 1, "disagree": 0}}, "PBEsol against r2SCAN": {"on_each_member's_sign": {"agree": 2, "disagree": 0}, "on_each_pair's_order": {"agree": 1, "disagree": 0}, "mean_difference": 0.225, "mean_absolute_difference_as_percent_of_the_mean_size": 3.3, "mean_absolute_difference_in_changes_between_members_as_percent_of_their_mean_size": 61.4}, "RPBE against r2SCAN": {"on_each_member's_sign": {"agree": 2, "disagree": 0}, "on_each_pair's_order": {"agree": 1, "disagree": 0}, "mean_difference": -1.38, "mean_absolute_difference_as_percent_of_the_mean_size": 20.2, "mean_absolute_difference_in_changes_between_members_as_percent_of_their_mean_size": 52.3}, "r2SCAN+rVV10 against r2SCAN": {"on_each_member's_sign": {"agree": 2, "disagree": 0}, "on_each_pair's_order": {"agree": 1, "disagree": 0}, "mean_difference": 0.755, "mean_absolute_difference_as_percent_of_the_mean_size": 11.0, "mean_absolute_difference_in_changes_between_members_as_percent_of_their_mean_size": 11.4}}}, {"quantity": "Griffith's toughness at its least, in MPa√m", "methods_and_checks": ["The work of separation is the energy to part the crystal at a cut, per unit area, and so is the sum of the two new faces' energies. The rigid one moves the two sides apart with no atom relaxed, and the traction is its slope with the opening. r²SCAN relaxed a member in VASP 6.6.1 (a patched build), and any other functional is a single point on its structures, strained to its own lattice but for HSE06 and r²SCAN+rVV10. The main method missed its check against published measurements, most of them taken from abstracts or at second hand: Griffith's toughness was off by 64% (1.3 MPa√m) at the median of 12 measured planes of metallic crystals, and too low in 9, as plastic flow adds to the real one, and the order was right in 60% of the pairs whose measurements differ by over 30%. The plane of lowest toughness was one that is seen to cleave most readily in 36 of 47 crystals."], "members": [{"member": "Sb", "note": "The clean slab's relaxation reaches its held middle, whose bonds changed by up to 6.6% and whose forces reach 0.5 eV/Å. So a thicker slab may give a lower work. ", "r2SCAN": 0.2}, {"member": "Bi", "note": "The clean slab's relaxation reaches its held middle, whose bonds changed by up to 6.9% and whose forces reach 0.4 eV/Å. So a thicker slab may give a lower work. ", "r2SCAN": 0.143}]}]}